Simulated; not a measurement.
{"material": "amorphous Zr₀.₆Hf₀.₄O₂ on monolayer MoS₂", "family": "amorphous insulators on monolayer channels", "design": {"channel": "MoS2", "host": "Zr", "guest": "Hf", "share": 0.4, "nitrogen": 0}, "what": "one cell of amorphous Zr₀.₆Hf₀.₄O₂", "formula": "Hf13Zr20O66", "method": "Quenched from the melt with the learned potential PET-MAD, which also gave the vibrations, and relaxed with its cell in r²SCAN (our DFT code). The gap with vibrations is from one snapshot, so its difference from the gap at rest is noisy. A gap is at Γ. It passes over one filled level for every 20 anions, and up to as many empty ones that are spread over fewer than ten atoms. The optical permittivity is from r²SCAN in VASP.", "check_against_measurements": {"summary": "This method failed its check, against 20 barriers for holes by photoemission on MoS₂ and WS₂ of one or more layers. A change of insulator was 1.31 eV off (root mean square), where 0.5 was allowed and predicting no change gives 1.28. The values were 1.0 eV off, and the worst, one each of TiO₂ and ZnO, 2.5 eV. Three changes of channel on silica were 0.95 eV off, against 0.57. Six conduction edges by internal photoemission were from 0.4 eV too low to 1.4 eV too high. These figures are from before hydrogen was tethered to the anions in the melt. The channel's gap, which the barrier for electrons subtracts, is unchecked, as are the density, the permittivity and the bonds.", "properties": {}}, "caveats": ["By our own rule, a cell is partly crystallised if its cations' strongest Bragg peak is over half a perfect crystal's. Glassy ones have 0.15 to 0.4 of it, and some lie between.", "The hybrid's gaps of these glasses can miss those of real films by about 2 eV either way. Silica's is 9.9 eV against a measured 8.9 (Afanas'ev and Stesmans, 2000)."], "quench_ps": 13.8, "partly_crystallised": false, "density_g_cm3": 6.91, "optical_permittivity_zz": 4.49, "gap_ev": {"r2scan": 4.264, "hse06": 5.354, "dielectric_dependent_pbe0": 5.862, "dielectric_dependent_pbe0_with_vibrations": 5.554}, "cations": {"Hf": {"anions_around": 6.077, "median_bond_angstrom": 2.095}, "Zr": {"anions_around": 6.9, "median_bond_angstrom": 2.148}}, "largest_force_left_ev_angstrom": 0.017, "structure_from_learned_potential": {"lattice_angstrom": [[10.819, 0.0, 0.0], [0.0, 10.819, 0.0], [0.0, 0.0, 10.819]], "sites_fractional": [["O", 0.1772, 0.4454, 0.7803], ["Hf", 0.0794, 0.2851, 0.1594], ["Zr", 0.7322, 0.9756, 0.9208], ["Hf", 0.4798, 0.3282, 0.572], ["O", 0.0997, 0.9467, 0.7308], ["O", 0.4214, 0.457, 0.8904], ["O", 0.6326, 0.9151, 0.5658], ["Hf", 0.3049, 0.6249, 0.0961], ["Hf", 0.1013, 0.6009, 0.7258], ["Zr", 0.4215, 0.8591, 0.285], ["O", 0.884, 0.8173, 0.5685], ["O", 0.9992, 0.3846, 0.3179], ["Zr", 0.3504, 0.1477, 0.1025], ["Zr", 0.5141, 0.6039, 0.8081], ["O", 0.5327, 0.9806, 0.942], ["O", 0.7384, 0.6622, 0.4989], ["O", 0.2913, 0.0778, 0.9278], ["O", 0.4809, 0.2612, 0.1913], ["Zr", 0.0969, 0.5419, 0.3891], ["O", 0.7502, 0.8869, 0.0978], ["Zr", 0.7101, 0.782, 0.6674], ["Hf", 0.2921, 0.3185, 0.8615], ["O", 0.9321, 0.1423, 0.7608], ["O", 0.2466, 0.2317, 0.2526], ["O", 0.4603, 0.2284, 0.9563], ["O", 0.2375, 0.7064, 0.6643], ["O", 0.8415, 0.0901, 0.5167], ["O", 0.5834, 0.1922, 0.4592], ["O", 0.375, 0.9291, 0.7651], ["Zr", 0.3442, 0.3969, 0.2969], ["O", 0.6186, 0.5683, 0.9741], ["O", 0.0997, 0.9709, 0.489], ["Zr", 0.8869, 0.028, 0.1621], ["O", 0.6377, 0.339, 0.6554], ["O", 0.9187, 0.4101, 0.8013], ["O", 0.1698, 0.8718, 0.962], ["O", 0.311, 0.8199, 0.4603], ["Zr", 0.4732, 0.0907, 0.8034], ["O", 0.7049, 0.3676, 0.9035], ["O", 0.663, 0.7849, 0.8861], ["O", 0.1936, 0.4808, 0.2207], ["O", 0.3982, 0.2467, 0.7205], ["Zr", 0.9405, 0.9863, 0.6338], ["O", 0.3737, 0.9661, 0.1207], ["O", 0.1424, 0.6295, 0.0156], ["O", 0.3252, 0.2934, 0.4602], ["Hf", 0.0149, 0.7625, 0.0091], ["O", 0.5108, 0.7277, 0.666], ["O", 0.8069, 0.9213, 0.7531], ["Hf", 0.3616, 0.8831, 0.9528], ["O", 0.7201, 0.6527, 0.2463], ["O", 0.7866, 0.1126, 0.0362], ["Zr", 0.7684, 0.2675, 0.7547], ["O", 0.4842, 0.7547, 0.1323], ["O", 0.9387, 0.9333, 0.9593], ["O", 0.0653, 0.7266, 0.4336], ["O", 0.7035, 0.5959, 0.7451], ["O", 0.0087, 0.1461, 0.2882], ["O", 0.2829, 0.5383, 0.4295], ["Hf", 0.679, 0.0243, 0.4318], ["O", 0.9494, 0.3874, 0.0762], ["O", 0.3214, 0.0662, 0.562], ["O", 0.3807, 0.6976, 0.9252], ["O", 0.2313, 0.2962, 0.0349], ["O", 0.6563, 0.1145, 0.7887], ["Zr", 0.8095, 0.5358, 0.8832], ["Zr", 0.2491, 0.9117, 0.6206], ["Zr", 0.5506, 0.3884, 0.0221], ["Zr", 0.215, 0.1381, 0.4296], ["O", 0.9512, 0.6141, 0.2853], ["Hf", 0.1415, 0.8615, 0.3288], ["O", 0.8715, 0.3164, 0.5952], ["O", 0.0531, 0.5048, 0.5755], ["Hf", 0.6368, 0.5709, 0.3833], ["O", 0.5193, 0.4216, 0.3932], ["Hf", 0.661, 0.7308, 0.0721], ["O", 0.7659, 0.4082, 0.3693], ["Hf", 0.3822, 0.6571, 0.5395], ["O", 0.4281, 0.4918, 0.1472], ["O", 0.2558, 0.7469, 0.227], ["Zr", 0.0405, 0.3152, 0.6873], ["O", 0.2673, 0.9969, 0.3107], ["O", 0.7692, 0.1608, 0.2932], ["O", 0.1498, 0.2092, 0.7961], ["O", 0.8138, 0.9202, 0.3335], ["O", 0.4425, 0.5037, 0.6383], ["O", 0.496, 0.6891, 0.3899], ["Zr", 0.9018, 0.2495, 0.4241], ["O", 0.0117, 0.8584, 0.1928], ["O", 0.8502, 0.634, 0.0462], ["O", 0.9672, 0.6709, 0.8341], ["Zr", 0.8688, 0.7556, 0.3894], ["Zr", 0.8555, 0.4841, 0.1952], ["Hf", 0.6326, 0.2836, 0.3004], ["O", 0.681, 0.405, 0.1574], ["O", 0.0748, 0.2294, 0.5206], ["O", 0.047, 0.1256, 0.0632], ["O", 0.5523, 0.975, 0.3087], ["Zr", 0.0906, 0.0482, 0.8975]]}, "structure_after_r2scan": {"lattice_angstrom": [[10.869, -0.057, 0.221], [-0.057, 10.863, 0.101], [0.221, 0.101, 10.59]], "sites_fractional": [["O", 0.2056, 0.4223, 0.7825], ["Hf", 0.0736, 0.2824, 0.1604], ["Zr", 0.7144, 0.982, 0.9169], ["Hf", 0.4762, 0.3318, 0.5766], ["O", 0.0848, 0.9505, 0.7327], ["O", 0.4371, 0.4398, 0.8766], ["O", 0.6131, 0.9413, 0.5961], ["Hf", 0.2983, 0.6135, 0.0856], ["Hf", 0.1129, 0.5811, 0.7758], ["Zr", 0.4314, 0.8454, 0.2776], ["O", 0.8816, 0.8478, 0.5636], ["O", 0.006, 0.3867, 0.3277], ["Zr", 0.3472, 0.1389, 0.1234], ["Zr", 0.519, 0.6008, 0.807], ["O", 0.5251, 0.9602, 0.8792], ["O", 0.7415, 0.6876, 0.5009], ["O", 0.2778, 0.0731, 0.9555], ["O", 0.4705, 0.2578, 0.2141], ["Zr", 0.095, 0.5448, 0.4046], ["O", 0.7329, 0.8872, 0.1003], ["Zr", 0.7166, 0.7909, 0.6758], ["Hf", 0.3092, 0.2867, 0.8667], ["O", 0.9321, 0.1627, 0.7665], ["O", 0.2335, 0.2429, 0.2665], ["O", 0.4589, 0.2254, 0.9795], ["O", 0.2309, 0.7021, 0.6703], ["O", 0.814, 0.1148, 0.5391], ["O", 0.5665, 0.1863, 0.4709], ["O", 0.3413, 0.9244, 0.7584], ["Zr", 0.341, 0.4018, 0.299], ["O", 0.6249, 0.5642, 0.97], ["O", 0.1028, 0.9705, 0.4805], ["Zr", 0.8712, 0.0303, 0.158], ["O", 0.6442, 0.3584, 0.6294], ["O", 0.9638, 0.4492, 0.808], ["O", 0.1644, 0.869, 0.964], ["O", 0.3054, 0.8159, 0.4441], ["Zr", 0.4898, 0.0414, 0.7068], ["O", 0.7218, 0.3714, 0.8861], ["O", 0.6802, 0.7821, 0.8841], ["O", 0.1964, 0.4972, 0.2187], ["O", 0.4188, 0.2169, 0.718], ["Zr", 0.9428, 0.0149, 0.6308], ["O", 0.4158, 0.9637, 0.1112], ["O", 0.1488, 0.6194, 0.971], ["O", 0.3178, 0.2958, 0.475], ["Hf", 0.0092, 0.7674, 0.0013], ["O", 0.5151, 0.7306, 0.667], ["O", 0.8092, 0.9394, 0.7547], ["Hf", 0.3595, 0.8894, 0.9476], ["O", 0.7079, 0.6305, 0.2472], ["O", 0.7666, 0.1129, 0.037], ["Zr", 0.76, 0.2669, 0.7339], ["O", 0.4938, 0.7337, 0.14], ["O", 0.9336, 0.9325, 0.9712], ["O", 0.0707, 0.7333, 0.4317], ["O", 0.7131, 0.6024, 0.7364], ["O", 0.9899, 0.15, 0.2883], ["O", 0.2866, 0.5441, 0.4267], ["Hf", 0.6739, 0.0302, 0.4346], ["O", 0.9529, 0.3925, 0.0825], ["O", 0.3296, 0.0443, 0.555], ["O", 0.3896, 0.6995, 0.9238], ["O", 0.227, 0.2884, 0.0402], ["O", 0.6512, 0.1228, 0.7767], ["Zr", 0.8167, 0.5443, 0.8765], ["Zr", 0.2252, 0.8937, 0.6172], ["Zr", 0.5571, 0.379, 0.0173], ["Zr", 0.2195, 0.1369, 0.4375], ["O", 0.9363, 0.6074, 0.3119], ["Hf", 0.1496, 0.8648, 0.3152], ["O", 0.8885, 0.3396, 0.5984], ["O", 0.0808, 0.4998, 0.5879], ["Hf", 0.6423, 0.5708, 0.409], ["O", 0.5161, 0.4254, 0.3926], ["Hf", 0.6664, 0.721, 0.0752], ["O", 0.7616, 0.4073, 0.3749], ["Hf", 0.3778, 0.6577, 0.5433], ["O", 0.4235, 0.4827, 0.1332], ["O", 0.2567, 0.7576, 0.1973], ["Zr", 0.0541, 0.3166, 0.6935], ["O", 0.2644, 0.013, 0.2849], ["O", 0.7568, 0.1628, 0.3019], ["O", 0.1635, 0.1935, 0.7887], ["O", 0.8059, 0.9319, 0.3347], ["O", 0.4464, 0.5096, 0.634], ["O", 0.5035, 0.6891, 0.3978], ["Zr", 0.8966, 0.2562, 0.4273], ["O", 0.0001, 0.8491, 0.207], ["O", 0.8541, 0.6326, 0.0507], ["O", 0.9643, 0.6902, 0.8327], ["Zr", 0.8814, 0.7727, 0.3897], ["Zr", 0.8528, 0.4858, 0.2023], ["Hf", 0.6248, 0.2876, 0.3051], ["O", 0.6883, 0.3883, 0.1506], ["O", 0.0636, 0.2005, 0.5328], ["O", 0.0273, 0.1293, 0.061], ["O", 0.546, 0.9666, 0.3284], ["Zr", 0.0939, 0.0474, 0.9034]]}, "run_times": ["r²SCAN and HSE06 on the channel in our DFT code, 2 runs (3 to 12 atoms): 8 to 30 s each on 16 vCPUs (AMD EPYC, Intel Xeon).", "melt, quench and vibrations of the glass with PET-MAD, 6 runs (99 atoms): 1,718 to 1,877 s each on 4 vCPUs (AMD EPYC).", "r²SCAN relaxation of the glass in our DFT code, 6 runs (99 atoms): 141 to 843 s each on 16 vCPUs (AMD EPYC, Intel Xeon).", "levels of the glass in our DFT code, once with HSE06 and twice with dielectric-dependent PBE0, 6 runs (99 atoms): 269 to 452 s each on 16 vCPUs (AMD EPYC).", "melt and quench of the film with PET-MAD, 16 runs (117 atoms): 1,356 to 2,166 s each on 4 vCPUs (AMD EPYC).", "relaxation of the sheet on the film with PET-MAD and D3, 16 runs (153 atoms): 486 to 615 s each on 4 vCPUs (AMD EPYC).", "r²SCAN+rVV10 relaxation of the stack in our DFT code, 16 runs (153 atoms): 66 to 171 s each on 16 vCPUs (AMD EPYC, Intel Xeon)."]}